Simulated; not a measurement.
{"material": "Cu(111) on LiTaO₃(11−20) (lithium niobate structure)", "family": "metal films on oxides and halides", "design": {"metal": "Cu(111)", "substrate": "LiTaO3(11-20)"}, "interface": "Cu(111) on LiTaO₃(11−20) (lithium niobate structure)", "metal_structure": "fcc", "model": "A clean film on a clean face, at 0 K. It is strained to a common cell with at least six of its atoms to a layer, and never to a smaller one or a multiple of that, even where the two lattices match, so it usually meets the face at many different sites. The work of adhesion is the work to part them, or twice the metal's surface energy if that is less. The contact angle follows from it by the Young–Dupré equation.", "method": "r²SCAN+rVV10 with PAW, in the DFT code. The learned potential PET-MAD searched for the face's reconstruction and the film's placing, and DFT relaxed the lowest that it found, with the ceramic's lower half held and the film's outer layers rigid. There is no dipole correction. The search had left different reconstructions on the slab's top and its underside, and the film was laid on each. The first is the top's, and the second is the underside's, copied to the top. The work is counted from the more stable interface, which is the first, to the lower of the two bare slabs and of the two free films. The structures, the distances and the work before the sides relax are that interface's. The ceramic's surface energy is that of a slab with the lower of those two reconstructions on both sides, by r²SCAN+rVV10, with its own PAW datasets and a smooth cutoff centred on 540 eV. Each material's crystal, the ceramic's surface energy and the metal's were calculated once beforehand, and aren't among this design's timed runs. The crystals are from the DFT code, and a surface energy whose method isn't given above is from the DFT code.", "check_against_measurements": {"summary": "The work of adhesion was compared with published wetting, mostly read at second hand (Harding 1970, Ogino 1973, Li 1992, Gladkikh 2015, and others). Nearly all is of liquid drops, whose works were divided by 0.78, the median ratio of the liquids' measured tensions to the calculated surface energies. On 46 pairs, changes were 0.73 J/m² off, against 0.84 for predicting none, but changes of substrate alone were no better than predicting none, and Fe, Co and Ni on silica came out about 1 J/m² too low. So the least change is supported only for a change of metal. A single contact angle, fitted to all pairs, does better, at 0.60. Pairs that reacted in the laboratory were left out, though some are allowed here, such as Ti on MgO. The angle was not scored, and the height and the barrier are unchecked. Three pairs that were found later, on Y₂O₃ and BaTiO₃, were missed by 0.4 to 0.6 J/m², and leave those figures nearly as they are. Only 16 of the listed crystals were compared, so the rest are unchecked, as are films of Sb, Bi and compounds.", "properties": {"work of adhesion": {"bar": "missed, with an error in a change of 0.73 J/m² where at most 0.45 was allowed, and 73% of signs right where 80% were needed", "least_change_taken_as_resolved": "0.8 J/m²"}}, "failed": {"a work of adhesion's change between two substrates": "an error in a change of 0.68 J/m², against a bar of 0.45 and 0.60 for predicting no change"}}, "warnings": ["There is no Hubbard U, and no spin unless the metal is a magnet, so electrons that pass to the oxide's cations are poorly described."], "caution": "Some of these results are doubtful; see the notes after them.", "work_of_adhesion_J_per_m2": 0.73, "work_to_part_J_per_m2": 0.73, "work_to_part_before_sides_relax_J_per_m2": 1.36, "work_to_part_by_PET_MAD_J_per_m2": null, "given_back_as_sides_relax_J_per_m2": null, "contact_angle_degrees": 127, "metal_surface_energy_J_per_m2": 1.85, "ceramic_surface_energy_mean_of_both_faces_J_per_m2": 1.48, "first_layer_above_highest_ceramic_atom_angstrom": 1.72, "first_layer_to_nearest_ceramic_atom": {"Cu–O": {"least_angstrom": 1.98, "mean_angstrom": 2.44, "film_atoms": 15, "film_atoms_near_the_least": 8, "near_means_within_angstrom": 0.35}, "Cu–Li": {"least_angstrom": 2.77, "mean_angstrom": 3.27, "film_atoms": 15, "film_atoms_near_the_least": 7, "near_means_within_angstrom": 0.35}, "Cu–Ta": {"least_angstrom": 2.83, "mean_angstrom": 3.33, "film_atoms": 15, "film_atoms_near_the_least": 6, "near_means_within_angstrom": 0.35}}, "in_the_top_angstrom_of_a_cell_of_the_bare_face": "3 O, 2 Li and 1 Ta, for the reconstruction under the film", "area_angstrom2": 81.3, "film_principal_strains": [0.0071, -0.0198], "angle_as_laid_between_film_shortest_in_plane_bond_and_face_shortest_repeat_degrees": 23.6, "k_mesh": [4, 3, 1], "electron_barrier_with_HSE06_edges_eV": 1.2, "ceramic_HSE06_gap_on_its_mesh_eV": 5.5, "barrier_range_over_the_middle_atoms_eV": 0.66, "barrier_definition": "The bulk's HSE06 conduction edge, lined up on the electrostatic potential at the slab's middle atoms, less the slab's r²SCAN+rVV10 Fermi level. The range is the span of those atoms' line-ups. That span is between single sites of a thin, relaxed slab, and isn't the mean's error. In 173 test designs the innermost atoms alone moved the mean by at most about 0.25 eV.", "crystals": ["LiTaO₃ is indexed in R3c, with a = 5.116 Å, c = 13.763 Å, as DFT relaxed it. It started from the Crystallography Open Database's entry 2101846, which PET-MAD relaxed first."], "structure_relaxed_by_PET_MAD": {"cell_angstrom": [[-7.479, 0.0, 0.0], [-0.963, -10.87, 0.0], [0.0, 0.0, 29.411]], "elements": ["O", "O", "O", "O", "O", "O", "Li", "Li", "Li", "Li", "Ta", "Ta", "Ta", "Ta", "O", "O", "O", "O", "O", "O", "O", "O", "O", "O", "O", "O", "Li", "Li", "Li", "Li", "Ta", "Ta", "Ta", "Ta", "O", "O", "O", "O", "O", "O", "O", "O", "O", "O", "O", "O", "Li", "Li", "Li", "Li", "Ta", "Ta", "Ta", "Ta", "O", "O", "O", "O", "O", "O", "O", "O", "O", "O", "O", "O", "Li", "Li", "Li", "Li", "Ta", "Ta", "Ta", "Ta", "O", "O", "O", "O", "O", "O", "Cu", "Cu", "Cu", "Cu", "Cu", "Cu", "Cu", "Cu", "Cu", "Cu", "Cu", "Cu", "Cu", "Cu", "Cu", "Cu", "Cu", "Cu", "Cu", "Cu", "Cu", "Cu", "Cu", "Cu", "Cu", "Cu", "Cu", "Cu", "Cu", "Cu", "Cu", "Cu", "Cu", "Cu", "Cu", "Cu", "Cu", "Cu", "Cu", "Cu", "Cu", "Cu", "Cu", "Cu", "Cu", "Cu", "Cu", "Cu", "Cu", "Cu", "Cu", "Cu", "Cu", "Cu", "Cu", "Cu", "Cu", "Cu", "Cu", "Cu"], "positions_angstrom": [[-5.947, -5.289, 5.868], [-6.428, -10.724, 5.868], [-0.573, -0.55, 6.548], [-1.054, -5.984, 6.548], [-7.687, -3.07, 6.185], [-8.168, -8.505, 6.185], [-6.702, -1.518, 5.5], [-7.184, -6.953, 5.5], [-4.035, -0.266, 7.16], [-4.516, -5.701, 7.16], [-1.447, -2.094, 7.436], [-1.928, -7.529, 7.436], [-7.146, -4.715, 7.097], [-7.628, -10.15, 7.097], [-3.223, -1.953, 7.128], [-3.704, -7.388, 7.128], [-5.798, -0.723, 8.332], [-6.279, -6.158, 8.332], [-1.393, -3.904, 8.319], [-1.874, -9.339, 8.319], [-1.125, -1.261, 9.078], [-1.606, -6.696, 9.078], [-6.229, -3.633, 8.541], [-6.71, -9.068, 8.541], [-3.891, -4.957, 9.152], [-4.372, -10.392, 9.152], [-4.778, -2.41, 8.436], [-5.259, -7.844, 8.436], [-7.641, -2.754, 9.97], [-8.123, -8.188, 9.97], [-5.816, -5.142, 9.916], [-6.298, -10.577, 9.916], [-2.151, -4.906, 9.919], [-2.632, -10.341, 9.919], [-7.619, -4.917, 10.551], [-8.1, -10.352, 10.551], [-2.277, -3.256, 10.812], [-2.758, -8.691, 10.812], [-4.929, -1.307, 10.884], [-5.421, -6.74, 10.892], [-5.151, -4.03, 11.489], [-5.634, -9.47, 11.492], [-2.061, -0.496, 11.555], [-2.508, -5.949, 11.554], [-7.371, -2.241, 11.858], [-7.854, -7.692, 11.856], [-7.511, 0.033, 12.42], [-8.032, -5.45, 12.365], [-3.731, -0.035, 12.484], [-4.189, -5.506, 12.428], [-1.836, -2.214, 12.468], [-2.317, -7.726, 12.481], [-5.534, -2.432, 12.398], [-6.026, -7.878, 12.414], [-3.649, -2.159, 13.101], [-4.134, -7.586, 13.092], [-5.835, -0.536, 13.338], [-6.341, -5.968, 13.314], [-1.45, -3.944, 13.415], [-1.934, -9.41, 13.406], [-1.205, -1.218, 14.064], [-1.651, -6.643, 14.059], [-5.913, -3.199, 14.178], [-6.416, -8.642, 14.187], [-3.91, -4.953, 14.389], [-4.403, -10.402, 14.442], [-3.996, -2.539, 15.03], [-4.472, -7.938, 15.015], [-7.648, -2.602, 15.058], [-8.262, -8.089, 15.085], [-5.853, -5.109, 14.857], [-6.331, -10.558, 14.906], [-2.059, -4.906, 14.932], [-2.572, -10.333, 15.068], [-7.611, -4.733, 15.589], [-8.114, -10.252, 15.612], [-2.416, -3.309, 15.954], [-2.8, -8.577, 15.698], [-4.977, -1.154, 16.028], [-5.39, -6.532, 16.011], [-8.879, -10.978, 17.648], [-10.068, -13.092, 17.573], [-7.751, -4.466, 17.695], [-9.014, -6.593, 17.735], [-10.205, -8.752, 17.668], [-11.305, -10.942, 17.71], [-12.596, -13.103, 17.775], [-10.289, -4.429, 17.685], [-11.496, -6.556, 17.664], [-12.701, -8.847, 17.798], [-6.351, -10.972, 17.813], [-7.6, -13.156, 17.82], [-12.772, -4.392, 17.84], [-6.503, -6.668, 17.741], [-7.682, -8.795, 17.823], [-7.612, -10.239, 19.802], [-8.829, -12.379, 19.756], [-6.553, -3.706, 19.821], [-7.724, -5.872, 19.771], [-8.931, -8.042, 19.789], [-10.094, -10.19, 19.764], [-11.286, -12.394, 19.77], [-9.017, -3.688, 19.753], [-10.24, -5.846, 19.743], [-11.399, -8.029, 19.764], [-12.582, -10.226, 19.821], [-6.311, -12.397, 19.844], [-11.504, -3.679, 19.804], [-12.713, -5.882, 19.813], [-6.424, -8.036, 19.821], [-6.35, -9.475, 21.855], [-7.54, -11.649, 21.855], [-5.274, -2.953, 21.855], [-6.464, -5.127, 21.855], [-7.653, -7.301, 21.855], [-8.843, -9.475, 21.855], [-10.033, -11.649, 21.855], [-7.767, -2.953, 21.855], [-8.957, -5.127, 21.855], [-10.146, -7.301, 21.855], [-11.336, -9.475, 21.855], [-12.526, -11.649, 21.855], [-10.26, -2.953, 21.855], [-11.45, -5.127, 21.855], [-12.64, -7.301, 21.855], [-8.805, -10.925, 23.911], [-9.995, -13.099, 23.911], [-7.729, -4.403, 23.911], [-8.919, -6.577, 23.911], [-10.108, -8.751, 23.911], [-11.298, -10.925, 23.911], [-12.488, -13.099, 23.911], [-10.222, -4.403, 23.911], [-11.412, -6.577, 23.911], [-12.602, -8.751, 23.911], [-6.312, -10.925, 23.911], [-7.502, -13.099, 23.911], [-12.715, -4.403, 23.911], [-6.426, -6.577, 23.911], [-7.615, -8.751, 23.911]]}, "structure_relaxed_by_DFT": {"cell_angstrom": [[-7.479, 0.0, 0.0], [-0.963, -10.87, 0.0], [0.0, 0.0, 29.411]], "elements": ["O", "O", "O", "O", "O", "O", "Li", "Li", "Li", "Li", "Ta", "Ta", "Ta", "Ta", "O", "O", "O", "O", "O", "O", "O", "O", "O", "O", "O", "O", "Li", "Li", "Li", "Li", "Ta", "Ta", "Ta", "Ta", "O", "O", "O", "O", "O", "O", "O", "O", "O", "O", "O", "O", "Li", "Li", "Li", "Li", "Ta", "Ta", "Ta", "Ta", "O", "O", "O", "O", "O", "O", "O", "O", "O", "O", "O", "O", "Li", "Li", "Li", "Li", "Ta", "Ta", "Ta", "Ta", "O", "O", "O", "O", "O", "O", "Cu", "Cu", "Cu", "Cu", "Cu", "Cu", "Cu", "Cu", "Cu", "Cu", "Cu", "Cu", "Cu", "Cu", "Cu", "Cu", "Cu", "Cu", "Cu", "Cu", "Cu", "Cu", "Cu", "Cu", "Cu", "Cu", "Cu", "Cu", "Cu", "Cu", "Cu", "Cu", "Cu", "Cu", "Cu", "Cu", "Cu", "Cu", "Cu", "Cu", "Cu", "Cu", "Cu", "Cu", "Cu", "Cu", "Cu", "Cu", "Cu", "Cu", "Cu", "Cu", "Cu", "Cu", "Cu", "Cu", "Cu", "Cu", "Cu", "Cu"], "positions_angstrom": [[-5.947, -5.289, 5.868], [-6.428, -10.724, 5.868], [-0.573, -0.55, 6.548], [-1.054, -5.984, 6.548], [-7.687, -3.07, 6.185], [-8.168, -8.505, 6.185], [-6.702, -1.518, 5.5], [-7.184, -6.953, 5.5], [-4.035, -0.266, 7.16], [-4.516, -5.701, 7.16], [-1.447, -2.094, 7.436], [-1.928, -7.529, 7.436], [-7.146, -4.715, 7.097], [-7.628, -10.15, 7.097], [-3.223, -1.953, 7.128], [-3.704, -7.388, 7.128], [-5.798, -0.723, 8.332], [-6.279, -6.158, 8.332], [-1.393, -3.904, 8.319], [-1.874, -9.339, 8.319], [-1.125, -1.261, 9.078], [-1.606, -6.696, 9.078], [-6.229, -3.633, 8.541], [-6.71, -9.068, 8.541], [-3.891, -4.957, 9.152], [-4.372, -10.392, 9.152], [-4.778, -2.41, 8.436], [-5.259, -7.844, 8.436], [-7.641, -2.754, 9.97], [-8.123, -8.188, 9.97], [-5.816, -5.142, 9.916], [-6.298, -10.577, 9.916], [-2.151, -4.906, 9.919], [-2.632, -10.341, 9.919], [-7.619, -4.917, 10.551], [-8.1, -10.352, 10.551], [-2.277, -3.256, 10.812], [-2.758, -8.691, 10.812], [-4.922, -1.314, 10.846], [-5.41, -6.747, 10.851], [-5.153, -4.024, 11.462], [-5.635, -9.461, 11.465], [-2.056, -0.496, 11.536], [-2.514, -5.939, 11.535], [-7.373, -2.226, 11.823], [-7.854, -7.665, 11.825], [-7.521, 0.023, 12.428], [-8.025, -5.444, 12.388], [-3.734, -0.039, 12.481], [-4.198, -5.495, 12.438], [-1.833, -2.236, 12.479], [-2.312, -7.728, 12.49], [-5.548, -2.423, 12.394], [-6.036, -7.865, 12.405], [-3.654, -2.152, 13.075], [-4.137, -7.579, 13.068], [-5.82, -0.536, 13.301], [-6.31, -5.964, 13.295], [-1.437, -3.941, 13.397], [-1.929, -9.401, 13.378], [-1.194, -1.208, 14.033], [-1.652, -6.64, 14.035], [-5.919, -3.21, 14.129], [-6.408, -8.656, 14.134], [-3.908, -4.946, 14.389], [-4.409, -10.433, 14.438], [-4.028, -2.58, 14.993], [-4.524, -8.005, 14.972], [-7.655, -2.61, 15.035], [-8.262, -8.082, 15.069], [-5.838, -5.132, 14.88], [-6.335, -10.586, 14.909], [-2.064, -4.897, 14.966], [-2.579, -10.328, 15.073], [-7.609, -4.735, 15.551], [-8.118, -10.205, 15.562], [-2.387, -3.263, 15.887], [-2.837, -8.586, 15.674], [-5.066, -1.22, 15.97], [-5.43, -6.608, 15.947], [-8.882, -10.97, 17.649], [-10.071, -13.079, 17.548], [-7.742, -4.444, 17.653], [-9.015, -6.566, 17.668], [-10.192, -8.738, 17.645], [-11.316, -10.933, 17.677], [-12.592, -13.105, 17.736], [-10.302, -4.417, 17.65], [-11.485, -6.545, 17.629], [-12.692, -8.832, 17.75], [-6.342, -10.949, 17.78], [-7.593, -13.135, 17.762], [-12.777, -4.383, 17.788], [-6.502, -6.665, 17.705], [-7.678, -8.791, 17.768], [-7.622, -10.235, 19.763], [-8.825, -12.385, 19.725], [-6.557, -3.705, 19.772], [-7.726, -5.87, 19.726], [-8.934, -8.035, 19.736], [-10.099, -10.186, 19.735], [-11.294, -12.392, 19.729], [-9.022, -3.683, 19.698], [-10.236, -5.847, 19.717], [-11.41, -8.022, 19.72], [-12.58, -10.225, 19.778], [-6.317, -12.395, 19.794], [-11.506, -3.681, 19.759], [-12.716, -5.876, 19.761], [-6.426, -8.038, 19.779], [-6.356, -9.485, 21.807], [-7.546, -11.659, 21.807], [-5.28, -2.963, 21.807], [-6.47, -5.137, 21.807], [-7.66, -7.311, 21.807], [-8.85, -9.485, 21.807], [-10.039, -11.659, 21.807], [-7.773, -2.963, 21.807], [-8.963, -5.137, 21.807], [-10.153, -7.311, 21.807], [-11.343, -9.485, 21.807], [-12.532, -11.659, 21.807], [-10.266, -2.963, 21.807], [-11.456, -5.137, 21.807], [-12.646, -7.311, 21.807], [-8.812, -10.934, 23.862], [-10.002, -13.108, 23.862], [-7.736, -4.413, 23.862], [-8.925, -6.587, 23.862], [-10.115, -8.76, 23.862], [-11.305, -10.934, 23.862], [-12.495, -13.108, 23.862], [-10.229, -4.413, 23.862], [-11.418, -6.587, 23.862], [-12.608, -8.76, 23.862], [-6.319, -10.934, 23.862], [-7.508, -13.108, 23.862], [-12.722, -4.413, 23.862], [-6.432, -6.587, 23.862], [-7.622, -8.76, 23.862]]}, "notes_on_the_results": {"warnings": ["The film lies on a reconstruction that, when bare, is 0.21 J/m² above the other. The work to part assumes that the face has time to rebuild as it's bared, and would be 0.94 J/m² if it hadn't. A film that is laid cold may stay on the lower reconstruction, where it takes 0.47 J/m² to part.", "The face's reconstructions come from short searches, so the film or the bare face may prefer yet another."], "why_null": "work_to_part_by_PET_MAD_J_per_m2 and given_back_as_sides_relax_J_per_m2 weren't calculated for the slabs that give the work to part."}, "run_times": ["search of a film's placings with PET-MAD (140 atoms): 218 s on 16 vCPUs (AMD EPYC).", "r²SCAN+rVV10 relaxation of a slab, 5 runs (60 to 140 atoms): 58 to 991 s each on 16 vCPUs (AMD EPYC).", "r²SCAN+rVV10 single point of a bare slab, 2 runs (80 atoms): 72 to 186 s each on 16 vCPUs (Intel Xeon).", "r²SCAN+rVV10 single point of a bare film in the DFT code, 2 runs (60 atoms): 105 to 159 s each on 16 vCPUs (Intel Xeon).", "r²SCAN+rVV10 single point of a joined cell, 2 runs (140 atoms): 186 to 195 s each on 16 vCPUs (AMD EPYC, Intel Xeon).", "r²SCAN+rVV10 single point of a crystal (10 atoms): 14 s on 16 vCPUs (Intel Xeon).", "HSE06 single point of a crystal (10 atoms): 11 s on 16 vCPUs (AMD EPYC).", "search of a film's placings with PET-MAD (140 atoms): 142 s on 16 vCPUs (AMD EPYC).", "r²SCAN+rVV10 relaxation of a joined cell (140 atoms): 702 s on 16 vCPUs (AMD EPYC).", "r²SCAN+rVV10 relaxation of a bare slab, 2 runs (80 atoms): 196 to 431 s each on 16 vCPUs (AMD EPYC).", "r²SCAN+rVV10 relaxation of a bare film in the DFT code, 2 runs (60 atoms): 247 to 317 s each on 16 vCPUs (AMD EPYC, Intel Xeon)."]}